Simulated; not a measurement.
{"formula": "MgGaVO4", "space_group": "P4_122", "property": "infrared spectrum", "method": {"name": "r²SCAN+U (U = 1 eV on V), from the harmonic vibrations at Γ and the Born charges, with those charges from Berry phases, and with the electronic permittivity in HSE06", "program": "dft", "known_error": "In our tests of r²SCAN on 200 measured infrared and Raman lines of 41 crystals, half of the frequencies were within 1.6% and nine in ten within 7%, soft ones worst, but no intensity was compared with a measurement; none of those tests was on a magnet."}, "notes": ["In our tests HSE06's electronic permittivity was 5% below the measured one in MnO, and 7 to 25% below PBEsol+U's in four oxides.", "By symmetry, the optical modes are 9A1 + 10B1 + 11B2, seen in Raman spectra alone; 11A2, seen in infrared spectra alone; and 20E, seen in both Raman and infrared spectra.", "Only a few kinds of bond are examined in naming a mode's motion, so it may also stretch others.", "The lines are at their harmonic, transverse frequencies. Stability away from Γ wasn't calculated. Intensities are areas, averaged over directions and for a mole of the formula as it's written. A relative one has the largest as 100, and is null where symmetry forbids the line. Brackets give the direction of the field that is absorbed. Only the main shares of the kinetic energy are given.", "The remaining notes are on the crystal's structure and ground state.", "In our tests on oxides, the gap in r²SCAN with a U missed measured ones by 0.5 eV on average, and was about as often too wide as too narrow.", "r²SCAN+U can choose the wrong magnetic order, or give one to a crystal that really has none."], "values": {"infrared_active_lines": 31, "strongest_line_cm-1": 446, "its_intensity_km_per_mol": 1482, "total_intensity_km_per_mol": 5022, "highest_polar_longitudinal_frequency_cm-1": 771, "lines": [{"frequency_cm-1": 142, "symmetry": "A1", "relative_intensity": null, "raman_active": true, "kinetic_energy": "Ga 54%, V 21%, O 18%"}, {"frequency_cm-1": 146, "symmetry": "B1", "relative_intensity": null, "raman_active": true, "kinetic_energy": "Ga 54%, V 25%, O 17%"}, {"frequency_cm-1": 175, "symmetry": "A2 (∥ c)", "relative_intensity": 0, "raman_active": false, "kinetic_energy": "V 50%, O 24%, Mg 21%"}, {"frequency_cm-1": 178, "symmetry": "B2", "relative_intensity": null, "raman_active": true, "kinetic_energy": "V 44%, O 32%, Mg 21%"}, {"frequency_cm-1": 189, "symmetry": "B2", "relative_intensity": null, "raman_active": true, "kinetic_energy": "Ga 79%"}, {"frequency_cm-1": 192, "symmetry": "A2 (∥ c)", "relative_intensity": 0, "raman_active": false, "kinetic_energy": "Ga 83%"}, {"frequency_cm-1": 197, "symmetry": "E (⊥ c)", "relative_intensity": 0, "raman_active": true, "kinetic_energy": "Ga 52%, V 24%"}, {"frequency_cm-1": 200, "symmetry": "B1", "relative_intensity": null, "raman_active": true, "kinetic_energy": "Mg 39%, V 31%, O 19%"}, {"frequency_cm-1": 206, "symmetry": "B1", "relative_intensity": null, "raman_active": true, "kinetic_energy": "Ga 76%, O 15%"}, {"frequency_cm-1": 210, "symmetry": "E (⊥ c)", "relative_intensity": 0, "raman_active": true, "kinetic_energy": "Ga 82%, O 16%"}, {"frequency_cm-1": 214, "symmetry": "E (⊥ c)", "relative_intensity": 0, "raman_active": true, "kinetic_energy": "V 43%, Ga 26%, Mg 16%"}, {"frequency_cm-1": 217, "symmetry": "E (⊥ c)", "relative_intensity": 6, "raman_active": true, "kinetic_energy": "Ga 42%, V 22%, O 21%"}, {"frequency_cm-1": 228, "symmetry": "A2 (∥ c)", "relative_intensity": 4, "raman_active": false, "kinetic_energy": "Ga 41%, O 28%, Mg 16%"}, {"frequency_cm-1": 267, "symmetry": "E (⊥ c)", "relative_intensity": 0, "raman_active": true, "kinetic_energy": "V 43%, Mg 41%"}, {"frequency_cm-1": 269, "symmetry": "B2", "relative_intensity": null, "raman_active": true, "kinetic_energy": "V 50%, O 30%"}, {"frequency_cm-1": 287, "symmetry": "A2 (∥ c)", "relative_intensity": 0, "raman_active": false, "kinetic_energy": "Mg 39%, O 38%, V 21%"}, {"frequency_cm-1": 293, "symmetry": "E (⊥ c)", "relative_intensity": 0, "raman_active": true, "kinetic_energy": "Mg 34%, O 30%, V 29%"}, {"frequency_cm-1": 306, "symmetry": "A1", "relative_intensity": null, "raman_active": true, "kinetic_energy": "V 58%, Mg 33%"}, {"frequency_cm-1": 323, "symmetry": "B2", "relative_intensity": null, "raman_active": true, "kinetic_energy": "Mg 56%, V 36%"}, {"frequency_cm-1": 336, "symmetry": "B1", "relative_intensity": null, "raman_active": true, "kinetic_energy": "Ga 33%, O 33%, Mg 19%"}, {"frequency_cm-1": 336, "symmetry": "A1", "relative_intensity": null, "raman_active": true, "kinetic_energy": "O 43%, Ga 29%, Mg 21%"}, {"frequency_cm-1": 345, "symmetry": "E (⊥ c)", "relative_intensity": 0, "raman_active": true, "kinetic_energy": "O 95%"}, {"frequency_cm-1": 349, "symmetry": "A2 (∥ c)", "relative_intensity": 0, "raman_active": false, "kinetic_energy": "O 88%"}, {"frequency_cm-1": 355, "symmetry": "B2", "relative_intensity": null, "raman_active": true, "kinetic_energy": "O 93%"}, {"frequency_cm-1": 358, "symmetry": "E (⊥ c)", "relative_intensity": 0, "raman_active": true, "kinetic_energy": "O 97%", "motion": "stretches V–O"}, {"frequency_cm-1": 370, "symmetry": "A1", "relative_intensity": null, "raman_active": true, "kinetic_energy": "O 85%"}, {"frequency_cm-1": 389, "symmetry": "A2 (∥ c)", "relative_intensity": 4, "raman_active": false, "kinetic_energy": "O 76%, Mg 21%"}, {"frequency_cm-1": 395, "symmetry": "B2", "relative_intensity": null, "raman_active": true, "kinetic_energy": "O 75%, Mg 17%"}, {"frequency_cm-1": 398, "symmetry": "E (⊥ c)", "relative_intensity": 27, "raman_active": true, "kinetic_energy": "V 37%, O 31%, Mg 29%"}, {"frequency_cm-1": 407, "symmetry": "E (⊥ c)", "relative_intensity": 3, "raman_active": true, "kinetic_energy": "O 62%, Mg 18%, V 16%"}, {"frequency_cm-1": 417, "symmetry": "B1", "relative_intensity": null, "raman_active": true, "kinetic_energy": "O 72%, Mg 20%"}, {"frequency_cm-1": 423, "symmetry": "E (⊥ c)", "relative_intensity": 22, "raman_active": true, "kinetic_energy": "O 46%, Mg 35%"}, {"frequency_cm-1": 425, "symmetry": "A2 (∥ c)", "relative_intensity": 18, "raman_active": false, "kinetic_energy": "O 49%, V 28%, Mg 17%"}, {"frequency_cm-1": 426, "symmetry": "A1", "relative_intensity": null, "raman_active": true, "kinetic_energy": "O 75%, Mg 21%", "motion": "stretches V–O"}, {"frequency_cm-1": 436, "symmetry": "B2", "relative_intensity": null, "raman_active": true, "kinetic_energy": "O 63%, V 23%", "motion": "stretches V–O"}, {"frequency_cm-1": 445, "symmetry": "A2 (∥ c)", "relative_intensity": 0, "raman_active": false, "kinetic_energy": "Mg 55%, O 28%"}, {"frequency_cm-1": 446, "symmetry": "E (⊥ c)", "relative_intensity": 100, "raman_active": true, "kinetic_energy": "Mg 58%, O 35%"}, {"frequency_cm-1": 449, "symmetry": "E (⊥ c)", "relative_intensity": 0, "raman_active": true, "kinetic_energy": "O 89%", "motion": "stretches V–O"}, {"frequency_cm-1": 451, "symmetry": "B1", "relative_intensity": null, "raman_active": true, "kinetic_energy": "O 85%", "motion": "stretches V–O"}, {"frequency_cm-1": 470, "symmetry": "A2 (∥ c)", "relative_intensity": 39, "raman_active": false, "kinetic_energy": "O 50%, V 37%", "motion": "stretches V–O"}, {"frequency_cm-1": 481, "symmetry": "E (⊥ c)", "relative_intensity": 3, "raman_active": true, "kinetic_energy": "O 88%", "motion": "stretches V–O"}, {"frequency_cm-1": 484, "symmetry": "B1", "relative_intensity": null, "raman_active": true, "kinetic_energy": "O 88%"}, {"frequency_cm-1": 490, "symmetry": "B2", "relative_intensity": null, "raman_active": true, "kinetic_energy": "Mg 52%, O 32%, V 15%"}, {"frequency_cm-1": 500, "symmetry": "A1", "relative_intensity": null, "raman_active": true, "kinetic_energy": "O 96%"}, {"frequency_cm-1": 504, "symmetry": "B2", "relative_intensity": null, "raman_active": true, "kinetic_energy": "O 72%, Mg 19%"}, {"frequency_cm-1": 507, "symmetry": "E (⊥ c)", "relative_intensity": 0, "raman_active": true, "kinetic_energy": "O 90%"}, {"frequency_cm-1": 542, "symmetry": "E (⊥ c)", "relative_intensity": 20, "raman_active": true, "kinetic_energy": "O 67%, Mg 18%", "motion": "stretches V–O"}, {"frequency_cm-1": 546, "symmetry": "B1", "relative_intensity": null, "raman_active": true, "kinetic_energy": "O 85%"}, {"frequency_cm-1": 564, "symmetry": "A1", "relative_intensity": null, "raman_active": true, "kinetic_energy": "O 88%"}, {"frequency_cm-1": 578, "symmetry": "B2", "relative_intensity": null, "raman_active": true, "kinetic_energy": "O 89%", "motion": "stretches Ga–O"}, {"frequency_cm-1": 579, "symmetry": "A2 (∥ c)", "relative_intensity": 0, "raman_active": false, "kinetic_energy": "O 90%", "motion": "stretches Ga–O"}, {"frequency_cm-1": 592, "symmetry": "A1", "relative_intensity": null, "raman_active": true, "kinetic_energy": "O 89%", "motion": "stretches Ga–O and V–O"}, {"frequency_cm-1": 594, "symmetry": "B1", "relative_intensity": null, "raman_active": true, "kinetic_energy": "O 89%", "motion": "stretches Ga–O"}, {"frequency_cm-1": 600, "symmetry": "E (⊥ c)", "relative_intensity": 53, "raman_active": true, "kinetic_energy": "O 84%", "motion": "stretches Ga–O and V–O"}, {"frequency_cm-1": 604, "symmetry": "E (⊥ c)", "relative_intensity": 2, "raman_active": true, "kinetic_energy": "O 95%", "motion": "stretches Ga–O"}, {"frequency_cm-1": 610, "symmetry": "A2 (∥ c)", "relative_intensity": 28, "raman_active": false, "kinetic_energy": "O 84%", "motion": "stretches Ga–O and V–O"}, {"frequency_cm-1": 640, "symmetry": "B1", "relative_intensity": null, "raman_active": true, "kinetic_energy": "O 96%", "motion": "stretches Ga–O and V–O"}, {"frequency_cm-1": 687, "symmetry": "E (⊥ c)", "relative_intensity": 6, "raman_active": true, "kinetic_energy": "O 90%", "motion": "stretches Ga–O"}, {"frequency_cm-1": 689, "symmetry": "B2", "relative_intensity": null, "raman_active": true, "kinetic_energy": "O 95%", "motion": "stretches Ga–O and V–O"}, {"frequency_cm-1": 702, "symmetry": "E (⊥ c)", "relative_intensity": 0, "raman_active": true, "kinetic_energy": "O 94%", "motion": "stretches Ga–O and V–O"}, {"frequency_cm-1": 725, "symmetry": "A1", "relative_intensity": null, "raman_active": true, "kinetic_energy": "O 100%", "motion": "stretches Ga–O and V–O"}]}, "structure": {"cell": {"a": 5.863, "c": 8.391}, "sites": [["Mg", "4a", 0, 0.2485, 0], ["Ga", "4c", 0.2486, 0.2486, 0.375], ["V", "4b", 0.5, 0.2501, 0], ["O", "8d", 0.0127, 0.2567, 0.7522], ["O", "8d", 0.2555, 0.4904, 0.9956]], "relaxed_in": "r²SCAN+U (U = 1 eV on V)", "starting_structure": "a calculated one from the Open Quantum Materials Database"}, "ground_state": {"method": "r²SCAN+U", "program": "dft", "energy_above_hull_meV_per_atom": 0, "magnetic_order": "antiferromagnetic"}, "notes_on_the_results": {"notes": ["The Born charges, as means over directions and each element's atoms, are 2.02 for Mg, 3.10 for Ga, 3.31 for V and −2.11 for O. A line's dipole needn't follow from the mean Born charges, since their principal values run from −3.05 to −1.54 for O."]}, "run_times": {"this_property": ["r²SCAN+U finite-difference Γ-point phonons with their ground state (28 atoms, 64 k-points, spin-polarised): 41 min on 16 vCPUs (Intel Xeon).", "r²SCAN+U single point with Berry-phase polarisation, 22 runs (28 atoms, 100 k-points, spin-polarised): 28 s to 2.2 min each on 16 vCPUs (Intel Xeon), summing to 34 min.", "HSE06 single point (28 atoms, 3×3×3 k-mesh, spin-polarised): 5.2 min on 16 vCPUs (Intel Xeon).", "HSE06 DFPT permittivity and Born charges with their ground state (28 atoms, 3×3×3 k-mesh, further k-points of its own for the field's response, spin-polarised): 10 min on 32 vCPUs (Intel Xeon).", "Together these used 27 vCPU-hours."]}}